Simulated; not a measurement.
{"formula": "CaWO4", "space_group": "I4_1/a", "property": "an insulator's gap by GW with its levels iterated, and r²SCAN's screening held", "method": {"name": "evGW₀, starting from the crystal as relaxed in r²SCAN", "program": "VASP 6.6.1; our DFT code", "as_run": ["evGW₀, by VASP on top of our DFT code's G₀W₀, on the structure that r²SCAN relaxed in our DFT code, without spin–orbit coupling or phonons. The levels in G are iterated, while the orbitals and the screening stay r²SCAN's."], "by_quantity": ["band gap, least direct gap: evGW₀"], "in_general": "The quasiparticle levels are put back into the Green's function until they reproduce themselves, while the orbitals and the screening stay r²SCAN's. That suits s and p semiconductors, and fails where r²SCAN's bands are poor. Spin–orbit coupling and phonons are left out. On nine simple solids it missed measured gaps, with phonons' effect removed, by 0.1 eV on average and 0.4 at worst. Our DFT code calculates the first step and VASP the further cycles. Our own scripts extrapolate the first step in plane waves and k-points, add the cycles' change, and interpolate onto denser bands."}, "notes": ["evGW₀, by VASP on top of our DFT code's G₀W₀, on the structure that r²SCAN relaxed in our DFT code, without spin–orbit coupling or phonons. The levels in G are iterated, while the orbitals and the screening stay r²SCAN's.", "Spin–orbit coupling on W can narrow the gap by tenths of an eV or more where its p or d states form a band edge, above all a degenerate one."], "caution": "Some of these results are doubtful; see the notes after them.", "structure": {"origin_choice": 2, "cell": {"a": 5.241, "c": 11.345}, "sites": [["Ca", "4a", 0, 0.25, 0.125], ["W", "4b", 0, 0.25, 0.625], ["O", "16f", 0.1539, 0.0086, 0.7109]], "relaxed_in": "r²SCAN", "starting_structure": "a measured one from the Crystallography Open Database"}, "values": {"band_gap_by_evGW₀_in_eV": 6.89, "least_direct_gap_by_evGW₀_in_eV": 6.89}, "notes_on_the_results": {"notes": ["Band gap by evGW₀: 6.89 eV, direct, at Γ. Other k-points, in another valley or along a flat band, lie so near an edge in energy that whether the gap is direct is too close to tell.", "Between the two edge states r²SCAN gives a gap of 4.60 eV, one step of GW from it gives 6.56 and evGW₀ gives 6.89.", "One step keeps only the share Z of the correction, 0.77 at the top and 0.81 at the bottom, and iterating the levels restores part of the rest.", "Convergence: the first step is our DFT code's, extrapolated in its k-mesh and basis, with a remainder that is fitted to higher cutoffs in small cells. What the cycles add to it is VASP's, on 16 k-points with the screening cut off at 100 eV. The numerical error is about ±0.09 eV, its largest part from the first step's extrapolations."], "on_the_method": {"caveats": ["The numerical error is about ±0.09 eV, its largest part from the first step's extrapolations."], "uncertainty_of_the_calculation": {"band gap": "0.09 eV"}}}, "run_times": {"this_calculation": ["Our DFT code, G₀W₀@r²SCAN quasiparticle energies with their ground state, 4 runs (12 atoms): from 68 s (16 k-points, 402 bands, 100 eV screening cutoff) to 3.5 min (16 k-points, 443 bands, 105 eV screening cutoff) on 4 vCPUs (Intel Xeon), summing to 10 min.", "Our DFT code, G₀W₀@r²SCAN quasiparticle energies with their ground state, 2 runs (12 atoms, 16 k-points): 8.5 min (812 bands, 165 eV screening cutoff) and 14 min (1,545 bands, 260 eV screening cutoff) on 16 vCPUs (Intel Xeon).", "Our DFT code, r²SCAN single point with band energies (12 atoms, 75 k-points, bands at 5 k-points): 11 s on 4 vCPUs (Intel Xeon)."]}}